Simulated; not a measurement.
{"formula": "Ba2RhZrO6", "space_group": "Fm-3m", "property": "relaxed structure and formation energy", "method": {"name": "r²SCAN", "program": "dft", "known_error": "On oxides and halides in our tests, it missed measured formation enthalpies by 0.07 eV per atom and volumes by 1% on average. Its competing phases and elements may have used any of our builds. Put on one zero, their energies agreed within 0.13 meV per atom in nine of ten, but about one magnetic run in fifty ended in another state."}, "notes": ["A learned potential took the relaxation's first steps, and DFT finished it. No distortion of lower symmetry was looked for, except any that an order of spins or orbitals brings, so the crystal may be unstable against one.", "The hull is built from a list of measured and predicted phases of these elements, in the same method. Most of those were relaxed by a learned potential and then loosely by DFT, which in a few left the potential's cell as it was.", "In our tests the cohesive energies of 22 transition metals missed by 0.4 eV per atom on average, and a compound carries its elements' errors in proportion.", "The states at the Fermi level are averaged over about 0.1 eV.", "The formation energy is relative to bcc Ba, fcc Rh, ω-Zr (lower in r²SCAN than its usual form) and O₂ molecules.", "Our list of phases has no other structure of this formula, so none was compared.", "Without a U, r²SCAN can turn an insulating oxide or halide with moments into a metal.", "The calculation leaves out spin–orbit coupling, which is strong on Rh, and can change or remove the moments, and with them the order and any gap.", "r²SCAN can give a metal moments that are too large, or that the real one lacks, and can choose the wrong order."], "caution": "Some of these results are doubtful; see the notes after them.", "values": {"formation_energy_eV_per_atom": -2.732, "energy_above_hull_meV_per_atom": 16, "cohesive_energy_eV_per_atom": 5.96, "band_gap_eV": 0.0, "states_at_fermi_level_per_eV_per_atom": 0.4, "unenhanced_sommerfeld_coefficient_mJ_per_K2_per_mol_of_atoms": 0.95, "density_g_per_cm3": 6.84, "volume_Å3_per_atom": 13.71, "magnetic_order": "ferromagnetic", "kind_of_order_is_decided_in_this_method": true, "net_moment_μB_per_formula_unit": 1.0, "dimensions_of_bonding": 3, "is_polar": false, "nearest_neighbours_Å": {"Rh–O": 2.01, "Zr–O": 2.09, "Ba–O": 2.89}, "neighbours": {"Ba": "12 O at 2.89 Å [BaO₁₂ cuboctahedron]", "Rh": "6 O at 2.01 Å [RhO₆ octahedron]", "Zr": "6 O at 2.09 Å [ZrO₆ octahedron]", "O": "1 Rh at 2.01 Å, 1 Zr at 2.09 Å (Rh–O–Zr 180°) and 4 Ba at 2.89 Å"}, "shortest_distances_of_other_pairs_Å": {"Ba–Rh": 3.54, "Ba–Zr": 3.54}, "lowest_mixture_of_other_formulas": [{"formula": "Ba3Rh2ZrO9", "space_group": "P6_3/mmc", "share_of_atoms": 0.75, "formation_energy_eV_per_atom": -2.466, "structure_is_by_analogy": true}, {"formula": "BaZrO3", "space_group": "Pm-3m", "share_of_atoms": 0.25, "formation_energy_eV_per_atom": -3.596, "structure_is_from": "the Materials Project"}], "energy_above_that_mixture_meV_per_atom": 16}, "structure": {"cell": {"a": 8.185}, "sites": [["Ba", "8c", 0.25, 0.25, 0.25], ["Rh", "4a", 0, 0, 0], ["Zr", "4b", 0.5, 0.5, 0.5], ["O", "24e", 0.2452, 0, 0]], "relaxed_in": "r²SCAN", "before_relaxation": {"source": "a calculated one from the Alexandria database", "space_group": "Fm-3m", "cell": {"a": 8.292}, "sites": [["Ba", "8c", 0.25, 0.25, 0.25], ["Rh", "4a", 0, 0, 0], ["Zr", "4b", 0.5, 0.5, 0.5], ["O", "24e", 0.2455, 0, 0]]}}, "notes_on_the_results": {"notes": ["Through its 12 O, Ba shares faces with 6 Ba, 4 Rh and 4 Zr, and corners with 12 Ba. Through its 6 O, Rh shares faces with 8 Ba, and corners with 6 Zr. Through its 6 O, Zr shares faces with 8 Ba, and corners with 6 Rh.", "The Rh ions lie on a symmetry axis and, by a rough count from the net moment, may have their d level partly filled. Uniform strains that split it led to no clearly lower state, but no run started from a Jahn–Teller distortion that alternates from ion to ion. So r²SCAN could have missed a gap that needs such a distortion, or an order of the orbitals or charges."]}, "run_times": {"relaxation_and_ground_state": ["The learned potential PET-MAD, first guess at the structure, which DFT may not use (10 atoms): 11 s on 4 vCPUs (AMD EPYC).", "r²SCAN single point, 19 runs: from 4 s (10 atoms, 4×4×4 k-mesh, spin-polarised) to 20 s (20 atoms, 108 k-points, spin-polarised, light settings) on 4 vCPUs (AMD EPYC), summing to 3.4 min.", "r²SCAN single point, 3 runs (spin-polarised): from 15 s (40 atoms, 64 k-points, light settings) to 50 s (40 atoms, 256 k-points) on 16 vCPUs (AMD EPYC), summing to 90 s.", "r²SCAN relaxation, 2 runs (spin-polarised, 4 steps): 8 s (10 atoms, 7×7×7 k-mesh) and 31 s (20 atoms, 512 k-points) on 16 vCPUs (AMD EPYC).", "r²SCAN single point with band energies (10 atoms, 1,024 k-points, bands at 72 k-points, spin-polarised): 9 s on 16 vCPUs (AMD EPYC).", "r²SCAN single point with band energies (10 atoms, 1,024 k-points, bands at 5 k-points, spin-polarised): 16 s on 4 vCPUs (AMD EPYC).", "Together these used 52 vCPU-minutes."]}}